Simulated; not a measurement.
{"material": "amorphous La₀.₆Y₀.₄O₁.₅ on GaN", "family": "amorphous insulators on GaN and silicon carbide", "design": {"channel": "GaN", "host": "La", "guest": "Y", "share": 0.4, "nitrogen": 0}, "what": "band alignment of amorphous La₀.₆Y₀.₄O₁.₅ on GaN(0001)", "method": "The line-up is the mean of 10 stacks in r²SCAN, and the insulator's edges are the median of 6 vibrating cells in dielectric-dependent PBE0. All were quenched with the learned potential PET-MAD. The channel's edges are HSE06's, with spin–orbit coupling. The code is our DFT code, but for the channel's lattice and spin–orbit shift and the permittivity, which are VASP's. The interfaces are abrupt, with no interlayer. A stack has a gap if r²SCAN gives it over 0.3 eV at its one k-point. The others are averaged in, and the barriers are unsound if they are the majority. The optical permittivity is from r²SCAN in VASP.", "check_against_measurements": {"summary": "Barriers for holes were compared with 18 photoemission values from three groups, mostly of simple oxides on GaN. A change of insulator within one group's values was 0.63 eV off, against 1.03 eV for predicting no change, but among the metal oxides alone it was hardly better than predicting no change. Barriers for electrons failed the same check (1.6 eV off, no better than no change), and oxynitrides, the interface's own dipole and the other properties are unchecked.", "properties": {"barrier for holes": {"bar": "missed, with an error in a change of 0.63 eV, where 0.5 was allowed and predicting no change gives 1.03", "least_change_taken_as_resolved": "0.65 eV"}}, "failed": {"barrier for electrons": "an error in a change of 1.63 eV, against a bar of 0.50 and 1.60 for predicting no change"}}, "known_limit": "Against 12 measured cases on GaN and SiC, ten of this method's conduction edges were within about 0.8 eV, as often high as low. MgO's was about 3 eV too low, and that of an oxide of Al and Ti 1.5 eV too high. So a change in the barrier for electrons between insulators was no better than predicting none.", "caveats": ["By our own rule, a cell is partly crystallised if its cations' strongest Bragg peak is over half a perfect crystal's. Glassy ones have 0.15 to 0.4 of it, and some lie between.", "The hybrid's gaps of these glasses can miss those of real films by about 2 eV either way. Silica's is 9.9 eV against a measured 8.9 (Afanas'ev and Stesmans, 2000), and MgO's barriers on GaN are 2.3 eV for holes and 0.1 for electrons, against a measured 1.2 and 2.8 (Supardan and colleagues, 2019)."], "against_photoemission": "This very pair wasn't compared. In the check's La₂O₃ on GaN, the barrier for holes is 0.97 eV below one group's measured value. This design may miss by another amount.", "percent_of_stacks_with_a_gap": 100.0, "channel_gap_ev": 3.154, "values": {"electron_barrier_ev": 1.872, "hole_barrier_ev": 0.272, "insulator_gap_ev": 5.299, "density_g_cm3": 5.684, "optical_permittivity": 4.064}, "standard_errors_of_sampling": {"electron_barrier_ev": 0.148, "hole_barrier_ev": 0.101, "insulator_gap_ev": 0.138, "density_g_cm3": 0.049, "optical_permittivity": 0.046}, "partly_crystallised_but_counted_with_the_rest": {"stacks": "0 of 10", "cells_of_the_glass": "1 of 6"}, "definitions": "The barrier for holes is the channel's valence edge less the insulator's, and that for electrons is the insulator's conduction edge less the channel's. By our own rule, the glass's valence edge passes over one filled level for every 20 anions, which in oxides usually puts it 0.2 to 0.7 eV under the highest, and with nitrogen can put it further. Its conduction edge passes over up to as many empty levels that are spread over fewer than ten atoms.", "run_times": ["r²SCAN and HSE06 on the channel's crystal in our DFT code (4 atoms): 11 s on 16 vCPUs (Intel Xeon).", "melt, quench and vibrations of the glass with PET-MAD, 6 runs (95 atoms): 1,026 to 1,241 s each on 4 vCPUs (AMD EPYC, Intel Xeon).", "r²SCAN relaxation of the glass in our DFT code, 6 runs (95 atoms): 117 to 526 s each on 16 vCPUs (AMD EPYC).", "levels of the glass in our DFT code, once with HSE06 and twice with dielectric-dependent PBE0, 6 runs (95 atoms): 269 to 451 s each on 16 vCPUs (AMD EPYC).", "melt and quench of the insulator on the channel with PET-MAD, 10 runs (277 atoms): 645 to 2,089 s each on 16 vCPUs (AMD EPYC, Intel Xeon).", "r²SCAN relaxation of the stack in our DFT code, 10 runs (367 atoms): 422 to 1,436 s each on 16 vCPUs (AMD EPYC, Intel Xeon)."]}